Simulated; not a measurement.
{"formula": "CuMg3Sn2S8", "space_group": "Imm2", "property": "Mössbauer parameters", "of": {"nucleus": "119Sn"}, "method": {"name": "r²SCAN", "program": "dft", "known_error": "In our tests its isomer shifts missed 27 measured ones by 0.12 mm/s on average, and its splittings were typically a quarter off, and too large for tin(II)."}, "notes": ["The parameters are for atoms at rest. Velocities are for the γ ray of 23.87 keV. The splitting has the sign of eQVzz, for the excited level's tabulated quadrupole moment Q of −132 mb (Stone, IAEA, INDC(NDS)-0833, 2021).", "The hyperfine field rests on the calculated magnetic order, leaves out its orbital and dipolar parts, and isn't given as a value. At Sb in Pd₂MnSb it was 15% too large (Phys. Rev. C 13, OSTI 7362589).", "The isomer shift is against CaSnO₃ or SnO₂, from the density at the nucleus by a straight line that is fitted to the measured shifts of 27 sites. How well it ranks similar crystals hasn't been tested.", "Spin–orbit coupling is left out, which can move the gradients at and beside Sn. In our tests it moved some heavy elements' by next to nothing, and Bi's in Bi₂Se₃ by over half.", "The gradients are those of the magnetic state, whose order, uneven filling of the orbitals or slight distortion can give a site a gradient or an asymmetry that the structure's symmetry forbids.", "The remaining notes are on the crystal's structure and ground state.", "r²SCAN can give a metal moments that are too large, or that the real one lacks, and can choose the wrong order."], "values": {"sites": {"Sn": {"isomer_shift_mm_per_s": 1.15, "quadrupole_splitting_mm_per_s": 0.64, "Vzz_1e21_V_per_m2": -7.72, "asymmetry": 0.19, "Vzz_axis": "along c (towards a neighbouring S)", "contact_hyperfine_field_T": null}}}, "structure": {"cell": {"a": 7.375, "b": 7.531, "c": 10.474}, "sites": [["Cu", "2a", 0, 0, 0], ["Mg", "2b", 0, 0.5, 0.2823], ["Mg", "4c", 0.2503, 0, 0.3897], ["Sn", "4d", 0, 0.2502, 0.6402], ["S", "4c", 0.24, 0, 0.6346], ["S", "4c", 0.2524, 0, 0.1409], ["S", "4d", 0, 0.23, 0.4017], ["S", "4d", 0, 0.2585, 0.8821]], "relaxed_in": "r²SCAN", "starting_structure": "a calculated one from the Materials Project"}, "ground_state": {"method": "r²SCAN", "program": "dft", "energy_above_hull_meV_per_atom": 64, "magnetic_order": "ferromagnetic"}, "notes_on_the_results": {"notes": ["At Sn the calculation gives a contact hyperfine field of −8.2 T, counted as positive along the crystal's net spin moment.", "By Löwdin's projections, Sn's valence shell holds 1.18 s and 1.98 p electrons, of which the p orbital along the axis of Vzz holds 0.68 electrons, and the two across it 0.65 each on average. These counts move charge from anions to cations, so they compare only between sites with like neighbours, and to about 0.03 electron. In our tests an imbalance of under 0.2 electron followed the gradient poorly. In a few test crystals an s electron was worth about +3.6 mm/s of shift, and a p electron −0.4.", "The remaining notes are on the crystal's structure and ground state.", "The ground state's Fermi level lies about 0.3 eV below a gap of about 0.6 eV, with 1 hole between them for every 14 atoms."]}, "run_times": {"this_property": ["r²SCAN single point with electric field gradients, 2 runs (14 atoms, spin-polarised): 59 s (300 k-points) and 1.9 min (9×9×9 k-mesh) on 16 vCPUs (AMD EPYC).", "r²SCAN single point (14 atoms, 384 k-points, spin-polarised): 86 s on 16 vCPUs (AMD EPYC).", "Together these used 70 vCPU-minutes."]}}